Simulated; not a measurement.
{"molecule": "HfCl(OMe)2", "what": "How chlorodimethoxohafnium ionises, takes up an electron and breaks into ions, in the gas", "formula": "C2H6ClHfO2", "ligands": {"OMe": "methoxo"}, "about": "Each species is calculated as one molecule in vacuum, in its lowest form found. Molecules are chosen to fill series, and some have never been made.", "series": ["The ions of MCl(OMe)2, in the gas", "The ions of Hf(OMe)2X, in the gas", "The ions of HfClX2, in the gas", "The ions of HfClₙ(OMe)2, in the gas", "The ions of HfCl₃₋ₙ(OMe)ₙ, in the gas", "The ions of HfCl(OMe)ₙ, in the gas", "Ions by the loss of Cl from MCl(OMe)2, in the gas", "Ions by the loss of X from Hf(OMe)2X, in the gas", "Ions by the loss of Cl from HfClX2, in the gas", "Ions by the loss of Cl from HfCl₃₋ₙ(OMe)ₙ, in the gas", "Ions by the loss of Cl from HfCl(OMe)ₙ, in the gas", "Ions by the loss of OMe from MCl(OMe)2, in the gas", "Ions by the loss of OMe from Hf(OMe)2X, in the gas", "Ions by the loss of X from HfClX2, in the gas", "Ions by the loss of OMe from HfClₙ(OMe)2, in the gas", "Ions by the loss of OMe from HfCl₃₋ₙ(OMe)ₙ, in the gas", "Ions by the loss of OMe from HfCl(OMe)ₙ, in the gas"], "method": {"program": "PySCF 2.15.1, with density fitting. Our own code converges most of its orbitals, by direct minimisation, moves the atoms, and does some of its sums in a faster order.", "structures": "Relaxed in ωB97X-D3(BJ) and def2-TZVP (def2-SVP on C and H past 12 atoms), with core potentials beyond Kr, and with diffuse s and p functions for an anion. Differences of its forces gave the harmonic vibrations. Hirshfeld's charges and spins rest on spherical, spin-restricted Hartree–Fock atoms in their ground configurations, with fractional fillings.", "search": "A neutral's shapes, conformers and spins were searched with the learned potential OrbMol-v2, and then with DFT. Each ion was relaxed in its likely spins, first in def2-SVP, from the neutral's structure, from forms that the potential proposed and, with up to 8 atoms, from stretched and bent ones. It's the lowest form that any start reached, even if its bonds changed. Other isomers weren't searched for, and may lie lower.", "energies": "Differences of single points on those structures, with all electrons and scalar relativity (X2C), in x2c-TZVPPall with diffuse s, p and d functions (on H, x2c-TZVPall with a diffuse s). Each electronic state is the lowest found in ωB97X-D3(BJ), and the other methods start from it. Open shells are unrestricted, and so is a singlet where that was found to lower it. The main method is ωB97M-V, whose VV10 term is added after convergence, and B2GP-PLYP is a double hybrid. Each species has the spin that is lowest in ωB97M-V, unless all three other functionals put another lower. PBE0, and r²SCAN more so, tend to spread a hole or an extra electron too widely, which makes such ions too stable. An anion counts only if it holds its electron, in ωB97M-V and at its own structure, since the energy of one that doesn't depends on the basis.", "CCSD(T)": "On BHandHLYP's determinant of the same state, in x2c-QZVPPall with diffuse s to f functions (on H, x2c-TZVPPall with diffuse s and p). The empty orbitals are cut to the natural ones with fillings over about 10⁻⁴, and MP2 adds the rest. The valence is correlated, with the outer core of groups 1 to 12 and the filled d shell of groups 13 and 14. It isn't extrapolated to a complete basis.", "shared_terms": "Every method's value includes the same spin–orbit shift, from two-component X2C with Boettger's screening, in a split-valence basis, with 30% exact and 70% non-collinear Slater exchange, whose spin part is scaled where a transition metal's spin would otherwise change. In tests that scaling itself lowered a state by up to 0.14 eV (2% of an ionisation energy), and which states had it isn't recorded. The shift can also miss much of a degenerate level's lowering, which matters most in small radicals of heavy metals. Adiabatic values and thresholds are for 0 K, with the same unscaled zero-point energies. Vertical ones have none. An affinity is positive where the anion lies below the neutral.", "neutrals_whose_search_was_refined_in_PBE0-D3(BJ)_in_dft": ["HfCl(OMe)2", "OCH3"]}, "checks_against_measurements": ["On 24 measured vertical ionisation energies of transition metals' compounds (d⁰ and d¹⁰ halides and oxides, metallocenes and two carbonyls), ωB97M-V is off by a mean of 0.22 eV (2.3%), which passes the limit of 5% that was set beforehand, as do its trends. It had no case like this one, so this counts as unchecked.", "On 23 measured adiabatic ionisation energies of transition metals' compounds (small oxides, carbonyls, Cp compounds and three monofluorides), ωB97M-V is off by a mean of 0.22 eV (2.9%), which passes the limit of 5% that was set beforehand, as do its trends. It had no case like this one, so this counts as unchecked.", "On 36 measured adiabatic electron affinities of transition metals' compounds (mostly oxides and carbonyls, with only two halides), ωB97M-V is off by a mean of 0.20 eV (9.8%), which passes the limit of 12% that was set beforehand, as do its trends. It had no case like this one, so this counts as unchecked.", "On 14 measured vertical detachment energies (two thirds of them of metal halides' closed-shell anions), ωB97M-V is off by a mean of 0.13 eV (2.7%), but that is too few to judge. It gave no value for 1 more. Its mean signed error is -2.0%, and its largest is 0.22 eV. Its differences between related molecules are 17% off, and 5 of the 5 that are clearly not zero have the right sign. The other methods' mean errors are PBE0-D3(BJ) 11.1% on 14, r²SCAN-D4 15.0% on 14, B2GP-PLYP-D3(BJ) 5.4% on 14, CCSD(T) 1.2% on 14.", "On 16 measured thresholds of dissociative ionisation (of halomethanes, three hydrides and three carbonyls), ωB97M-V is off by a mean of 0.25 eV (2.1%), which passes the limit of 3% that was set beforehand, as do its trends. It had no case like this one, so this counts as unchecked.", "Vertical affinities and the other thresholds have no check of their own."], "check_of_the_search": "120 of these molecules, of up to 25 atoms, were drawn at random and calculated again from other starts, with twice the search. Of 63 main-group ones, 59 kept their ionisation energies and adiabatic affinity within 0.05 eV (about 0.5% of an ionisation energy), and in 1 a value changed by over 0.2 eV or only one search found the ion. Of 57 with a transition metal, 54 kept their ionisation energies and adiabatic affinity within 0.05 eV (about 0.5% of an ionisation energy), and in none a value changed by over 0.2 eV or only one search found the ion.", "check_in_a_second_code": "Psi4 1.11 repeated ωB97M-V's single points for 56 small molecules drawn at random, from its own first guess and with no search for the electronic state. Of 99 adiabatic ionisation energies and affinities, 88 agree within 0.02 eV (about 0.2% of an ionisation energy, or 1% of an affinity), and 9 differ by over 0.1 eV. In 8 of those Psi4's total energies are the higher, as they would be if it stopped in a higher state. The median difference is 0.3 meV. ", "ionisation": {"vertical_ionisation_energy": {"eV": {"ωB97M-V": 6.76, "PBE0-D3(BJ)": 6.81, "r²SCAN-D4": 6.87, "B2GP-PLYP-D3(BJ)": 6.72, "CCSD(T)": 6.75}, "agreement": "They agree on its sign, and span 0.15 eV (2% of ωB97M-V's).", "of_which_eV": {"spin–orbit": 0.01}}, "adiabatic_ionisation_energy": {"eV": {"ωB97M-V": 6.5, "PBE0-D3(BJ)": 6.51, "r²SCAN-D4": 6.53, "B2GP-PLYP-D3(BJ)": 6.46, "CCSD(T)": 6.52}, "agreement": "They agree on its sign, and span 0.07 eV (1% of ωB97M-V's).", "of_which_eV": {"zero-point": 0.04, "spin–orbit": -0.03}}, "the_ion's_relaxation_from_the_neutral's_structure_in_ωB97M-V_eV": -0.27, "the_orbital_that_is_emptied_in_ωB97M-V": {"percent_on": {"Hf 5d": 56, "Hf 6s": 38, "beyond the free atoms' filled and partly filled shells": 6}, "rms_radius_Å": 1.7, "without_that_electron_it_is_a": "singlet"}}, "attachment": {"vertical_electron_affinity": {"eV": {"ωB97M-V": 0.56, "PBE0-D3(BJ)": 0.49, "r²SCAN-D4": 0.43, "B2GP-PLYP-D3(BJ)": 0.6, "CCSD(T)": 0.69}, "agreement": "They agree on its sign, and span 0.26 eV (46% of ωB97M-V's).", "of_which_eV": {"spin–orbit": 0.0}}, "adiabatic_electron_affinity": {"eV": {"ωB97M-V": 0.62, "PBE0-D3(BJ)": 0.54, "r²SCAN-D4": 0.46, "B2GP-PLYP-D3(BJ)": 0.64, "CCSD(T)": 0.75}, "agreement": "They agree on its sign, and span 0.29 eV (47% of ωB97M-V's).", "of_which_eV": {"zero-point": 0.05, "spin–orbit": 0.0}}, "anion's_vertical_detachment_energy": {"eV": {"ωB97M-V": 0.68, "PBE0-D3(BJ)": 0.6, "r²SCAN-D4": 0.53, "B2GP-PLYP-D3(BJ)": 0.7, "CCSD(T)": 0.8}, "agreement": "They agree on its sign, and span 0.27 eV (40% of ωB97M-V's).", "of_which_eV": {"spin–orbit": 0.01}}, "the_ion's_relaxation_from_the_neutral's_structure_in_ωB97M-V_eV": -0.02, "the_extra_electron's_orbital_in_the_relaxed_anion_in_ωB97M-V": {"percent_on": {"Hf 6s": 47, "Hf 5d": 43, "beyond the free atoms' filled and partly filled shells": 7}, "rms_radius_Å": 2.3, "without_that_electron_it_is_a": "doublet"}}, "breaking": {"a_threshold_is": "The least energy that an electron has to bring, for two parts at rest in their lowest forms. An ion can appear later than that, since no barrier or rate of breaking is calculated, and attachment happens only at the molecule's resonances, which aren't calculated either. A negative threshold means that the step gives out energy. To break a bond into neutrals or an ion pair, an electron usually has to excite the molecule first, which can take several eV more than the energy given. Only the breaks that are listed were calculated, and another, such as one within a ligand or the loss of H2 or HX, may need less.", "breaks": [{"parts": [{"species": "Hf(OMe)2", "name": "dimethoxohafnium", "spins": {"Hf(OMe)2": "singlet", "Hf(OMe)2⁺": "doublet", "Hf(OMe)2⁻": "doublet"}, "in_ωB97M-V_eV": {"adiabatic ionisation energy": 6.32, "adiabatic electron affinity": 0.1}}, {"species": "Cl", "name": "chlorine atom", "spins": {"Cl": "doublet", "Cl⁺": "triplet", "Cl⁻": "singlet"}, "in_ωB97M-V_eV": {"adiabatic ionisation energy": 12.99, "adiabatic electron affinity": 3.59}}], "thresholds": [{"bond dissociation energy at 0 K": "HfCl(OMe)2 → Hf(OMe)2 + Cl", "eV": {"ωB97M-V": 5.01, "PBE0-D3(BJ)": 5.22, "r²SCAN-D4": 5.62, "B2GP-PLYP-D3(BJ)": 5.08, "CCSD(T)": 4.96}, "agreement": "They agree on its sign, and span 0.66 eV (13% of ωB97M-V's).", "of_which_eV": {"zero-point": -0.03, "spin–orbit": -0.01}}, {"dissociative ionisation": "e⁻ + HfCl(OMe)2 → Hf(OMe)2⁺ + Cl + 2 e⁻", "eV": {"ωB97M-V": 11.33, "PBE0-D3(BJ)": 11.23, "r²SCAN-D4": 11.36, "B2GP-PLYP-D3(BJ)": 11.23, "CCSD(T)": 11.31}, "agreement": "They agree on its sign, and span 0.13 eV (1% of ωB97M-V's).", "of_which_eV": {"zero-point": 0.0, "spin–orbit": -0.05}, "dissociation_energy_of_HfCl(OMe)2⁺_into_these_in_ωB97M-V_eV": 4.84}, {"dissociative ionisation": "e⁻ + HfCl(OMe)2 → Hf(OMe)2 + Cl⁺ + 2 e⁻", "eV": {"ωB97M-V": 18.0, "PBE0-D3(BJ)": 18.2, "r²SCAN-D4": 18.65, "B2GP-PLYP-D3(BJ)": 17.96, "CCSD(T)": 17.86}, "agreement": "They agree on its sign, and span 0.79 eV (4% of ωB97M-V's).", "of_which_eV": {"zero-point": -0.03, "spin–orbit": 0.02}, "dissociation_energy_of_HfCl(OMe)2⁺_into_these_in_ωB97M-V_eV": 11.5}, {"dissociative attachment": "e⁻ + HfCl(OMe)2 → Hf(OMe)2⁻ + Cl", "eV": {"ωB97M-V": 4.91, "PBE0-D3(BJ)": 4.96, "r²SCAN-D4": 5.13, "B2GP-PLYP-D3(BJ)": 4.98, "CCSD(T)": 4.84}, "agreement": "They agree on its sign, and span 0.29 eV (6% of ωB97M-V's).", "of_which_eV": {"zero-point": -0.09, "spin–orbit": -0.08}, "dissociation_energy_of_HfCl(OMe)2⁻_into_these_in_ωB97M-V_eV": 5.53}, {"dissociative attachment": "e⁻ + HfCl(OMe)2 → Hf(OMe)2 + Cl⁻", "eV": {"ωB97M-V": 1.43, "PBE0-D3(BJ)": 1.7, "r²SCAN-D4": 2.05, "B2GP-PLYP-D3(BJ)": 1.57, "CCSD(T)": 1.44}, "agreement": "They agree on its sign, and span 0.62 eV (43% of ωB97M-V's).", "of_which_eV": {"zero-point": -0.03, "spin–orbit": 0.03}, "dissociation_energy_of_HfCl(OMe)2⁻_into_these_in_ωB97M-V_eV": 2.04}, {"ion pair": "e⁻ + HfCl(OMe)2 → Hf(OMe)2⁺ + Cl⁻ + e⁻", "eV": {"ωB97M-V": 7.75, "PBE0-D3(BJ)": 7.72, "r²SCAN-D4": 7.79, "B2GP-PLYP-D3(BJ)": 7.72, "CCSD(T)": 7.79}, "agreement": "They agree on its sign, and span 0.07 eV (1% of ωB97M-V's).", "of_which_eV": {"zero-point": 0.0, "spin–orbit": -0.01}}]}, {"parts": [{"species": "HfCl(OMe)", "name": "chloro(methoxo)hafnium", "spins": {"HfCl(OMe)": "singlet", "HfCl(OMe)⁺": "doublet", "HfCl(OMe)⁻": "doublet"}, "in_ωB97M-V_eV": {"adiabatic ionisation energy": 6.97, "adiabatic electron affinity": 0.66}}, {"species": "OCH3", "name": "methoxy radical", "spins": {"OCH3": "doublet", "OCH3⁺": "singlet", "OCH3⁻": "singlet"}, "in_ωB97M-V_eV": {"adiabatic ionisation energy, to OCH3⁺ (rearranged)": 7.17, "adiabatic electron affinity": 1.46}, "notes": ["OCH3⁺ has 1 stretched or broken C–H bond (1.89 Å) and 1 new O–H contact at a bonding distance (0.98 Å).", "In the search's def2-SVP, the lowest form with the neutral's bonds is a triplet 3.5 eV higher, which may not be a minimum."]}], "thresholds": [{"bond dissociation energy at 0 K": "HfCl(OMe)2 → HfCl(OMe) + OCH3", "eV": {"ωB97M-V": 4.89, "PBE0-D3(BJ)": 5.07, "r²SCAN-D4": 5.17, "B2GP-PLYP-D3(BJ)": 5.09, "CCSD(T)": 5.0}, "agreement": "They agree on its sign, and span 0.28 eV (6% of ωB97M-V's).", "of_which_eV": {"zero-point": -0.13, "spin–orbit": 0.0}}, {"dissociative ionisation": "e⁻ + HfCl(OMe)2 → HfCl(OMe)⁺ + OCH3 + 2 e⁻", "eV": {"ωB97M-V": 11.87, "PBE0-D3(BJ)": 11.7, "r²SCAN-D4": 11.76, "B2GP-PLYP-D3(BJ)": 11.91, "CCSD(T)": 12.0}, "agreement": "They agree on its sign, and span 0.30 eV (3% of ωB97M-V's).", "of_which_eV": {"zero-point": -0.12, "spin–orbit": 0.02}, "dissociation_energy_of_HfCl(OMe)2⁺_into_these_in_ωB97M-V_eV": 5.37}, {"dissociative ionisation": "e⁻ + HfCl(OMe)2 → HfCl(OMe) + OCH3⁺ (rearranged) + 2 e⁻", "eV": {"ωB97M-V": 12.07, "PBE0-D3(BJ)": 12.43, "r²SCAN-D4": 12.61, "B2GP-PLYP-D3(BJ)": 12.27, "CCSD(T)": 12.14}, "agreement": "They agree on its sign, and span 0.54 eV (4% of ωB97M-V's).", "of_which_eV": {"zero-point": -0.02, "spin–orbit": 0.0}, "dissociation_energy_of_HfCl(OMe)2⁺_into_these_in_ωB97M-V_eV": 5.57}, {"dissociative attachment": "e⁻ + HfCl(OMe)2 → HfCl(OMe)⁻ + OCH3", "eV": {"ωB97M-V": 4.23, "PBE0-D3(BJ)": 4.25, "r²SCAN-D4": 4.39, "B2GP-PLYP-D3(BJ)": 4.41, "CCSD(T)": 4.32}, "agreement": "They agree on its sign, and span 0.18 eV (4% of ωB97M-V's).", "of_which_eV": {"zero-point": -0.16, "spin–orbit": -0.05}, "dissociation_energy_of_HfCl(OMe)2⁻_into_these_in_ωB97M-V_eV": 4.85}, {"dissociative attachment": "e⁻ + HfCl(OMe)2 → HfCl(OMe) + OCH3⁻", "eV": {"ωB97M-V": 3.43, "PBE0-D3(BJ)": 3.69, "r²SCAN-D4": 3.78, "B2GP-PLYP-D3(BJ)": 3.59, "CCSD(T)": 3.45}, "agreement": "They agree on its sign, and span 0.35 eV (10% of ωB97M-V's).", "of_which_eV": {"zero-point": -0.16, "spin–orbit": 0.0}, "dissociation_energy_of_HfCl(OMe)2⁻_into_these_in_ωB97M-V_eV": 4.05}, {"ion pair": "e⁻ + HfCl(OMe)2 → HfCl(OMe)⁺ + OCH3⁻ + e⁻", "eV": {"ωB97M-V": 10.4, "PBE0-D3(BJ)": 10.32, "r²SCAN-D4": 10.37, "B2GP-PLYP-D3(BJ)": 10.41, "CCSD(T)": 10.46}, "agreement": "They agree on its sign, and span 0.14 eV (1% of ωB97M-V's).", "of_which_eV": {"zero-point": -0.15, "spin–orbit": 0.02}}]}], "notes": ["In ωB97M-V the lowest dissociative ionisation here is e⁻ + HfCl(OMe)2 → Hf(OMe)2⁺ + Cl + 2 e⁻, at 11.33 eV. It's the lowest in the other methods too.", "In ωB97M-V the lowest dissociative attachment here is e⁻ + HfCl(OMe)2 → Hf(OMe)2 + Cl⁻, at 1.43 eV. It's the lowest in the other methods too."]}, "structures": [{"species": "HfCl(OMe)2", "spin": "doublet", "⟨S²⟩_in_ωB97M-V": 0.75, "in_ωB97X-D3(BJ)": {"parts": [{"part": "Hf", "count": 1, "Hirshfeld_charge_e": 0.65, "Hirshfeld_spin": 0.94}, {"part": "Cl", "count": 1, "distances_Å": {"Hf–Cl": 2.375}, "Hirshfeld_charge_e": -0.26, "Hirshfeld_spin": 0.02}, {"part": "OMe", "count": 2, "distances_Å": {"Hf–O": 1.909}, "Hirshfeld_charge_e": -0.2, "Hirshfeld_spin": 0.02}], "angles_degrees": {"Cl–Hf–O": [121], "O–Hf–O": [119]}, "zero_point_energy_eV": 2.291, "atoms_Å": "Hf 0.000 0.000 0.000; Cl -1.321 -1.839 0.715; C 0.845 0.428 -3.169; O 0.465 0.206 -1.840; H 1.514 1.292 -3.236; H 1.363 -0.450 -3.564; H -0.039 0.620 -3.785; C 1.090 2.297 2.115; O 0.608 1.302 1.256; H 0.255 2.804 2.608; H 1.670 3.038 1.555; H 1.732 1.854 2.881"}}, {"species": "HfCl(OMe)2⁺", "spin": "singlet", "starts_relaxed": {"by the learned potential": 30, "by DFT": 2}, "in_ωB97X-D3(BJ)": {"parts": [{"part": "Hf", "count": 1, "Hirshfeld_charge_e": 1.2}, {"part": "Cl", "count": 1, "distances_Å": {"Hf–Cl": 2.302}, "Hirshfeld_charge_e": -0.11}, {"part": "OMe", "count": 2, "distances_Å": {"Hf–O": 1.854}, "Hirshfeld_charge_e": -0.04}], "angles_degrees": {"Cl–Hf–O": [112], "O–Hf–O": [112]}, "zero_point_energy_eV": 2.328, "atoms_Å": "Hf 0.000 0.000 0.000; Cl -2.290 0.065 -0.225; C 1.173 -2.903 -0.942; O 0.681 -1.678 -0.393; H 1.926 -2.679 -1.697; H 0.340 -3.446 -1.386; H 1.613 -3.489 -0.136; C 1.408 2.220 -1.944; O 0.825 1.339 -0.982; H 0.617 2.614 -2.581; H 2.136 1.669 -2.538; H 1.898 3.035 -1.411"}}, {"species": "HfCl(OMe)2⁻", "spin": "singlet", "spins_relaxed": ["singlet", "triplet"], "starts_relaxed": {"by the learned potential": 52, "by DFT": 4}, "in_ωB97X-D3(BJ)": {"parts": [{"part": "Hf", "count": 1, "Hirshfeld_charge_e": 0.08}, {"part": "Cl", "count": 1, "distances_Å": {"Hf–Cl": 2.436}, "Hirshfeld_charge_e": -0.38}, {"part": "OMe", "count": 2, "distances_Å": {"Hf–O": 1.936}, "Hirshfeld_charge_e": -0.35}], "angles_degrees": {"Cl–Hf–O": [119, 120], "O–Hf–O": [121]}, "zero_point_energy_eV": 2.245, "atoms_Å": "Hf 0.000 0.000 0.000; Cl -1.637 -1.682 0.651; C 1.060 0.304 -3.121; O 0.557 0.090 -1.852; H 1.111 1.378 -3.352; H 2.072 -0.113 -3.218; H 0.424 -0.172 -3.880; C 1.315 2.174 2.124; O 0.721 1.223 1.317; H 0.735 2.324 3.046; H 1.385 3.143 1.611; H 2.331 1.867 2.411"}}], "run_times": ["ωB97X-D3(BJ) relaxations of a neutral species, with its vibrations, and its single points in four functionals and with spin–orbit coupling, and its ions at that structure, its Hartree–Fock orbitals and its dipole in small fields, in PySCF, 2 runs (11 to 12 atoms): 1,083 to 1,525 s each on 8 vCPUs (AMD EPYC, Intel Xeon).", "CCSD(T) in a quadruple-zeta basis, in PySCF, 11 runs (11 to 12 atoms): 170 to 8,043 s each on 16 vCPUs (AMD EPYC, Intel Xeon).", "search over the ions' shapes, conformers and spins, with the learned potential OrbMol-v2, 4 runs (5 to 12 atoms): 34 to 62 s each on 4 vCPUs (AMD EPYC, Intel Xeon).", "ωB97X-D3(BJ) relaxations of a cation, with its vibrations, and its single points in four functionals and with spin–orbit coupling, in PySCF, 2 runs (11 to 12 atoms): 770 to 807 s each on 8 vCPUs (AMD EPYC).", "ωB97X-D3(BJ) relaxations of an anion, with its vibrations, and its single points in four functionals and with spin–orbit coupling, in PySCF, 2 runs (11 to 12 atoms): 1,166 to 1,250 s each on 8 vCPUs (AMD EPYC).", "search over shapes, conformers and spins, with the learned potential OrbMol-v2, 2 runs (7 to 11 atoms): 28 to 39 s each on 4 vCPUs (AMD EPYC).", "ωB97X-D3(BJ) relaxations of a neutral species, with its vibrations, and its single points in four functionals and with spin–orbit coupling, and its ions at that structure, its Hartree–Fock orbitals and its dipole in small fields, in PySCF, 3 runs (1 to 7 atoms): 20 to 1,067 s each on 4 vCPUs (AMD EPYC).", "CCSD(T) in a quadruple-zeta basis, in PySCF, 6 runs (1 to 5 atoms): 6 to 30 s each on 4 vCPUs (AMD EPYC).", "ωB97X-D3(BJ) relaxations of a cation, with its vibrations, and its single points in four functionals and with spin–orbit coupling, in PySCF, 3 runs (1 to 7 atoms): 14 to 510 s each on 4 vCPUs (AMD EPYC).", "ωB97X-D3(BJ) relaxations of an anion, with its vibrations, and its single points in four functionals and with spin–orbit coupling, in PySCF, 3 runs (1 to 7 atoms): 13 to 906 s each on 4 vCPUs (AMD EPYC).", "CCSD(T) in a quadruple-zeta basis, in PySCF, 6 runs (7 atoms): 132 to 1,096 s each on 8 vCPUs (AMD EPYC, Intel Xeon)."]}